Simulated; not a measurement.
{"formula": "HfTi2Pd2", "space_group": "I4/mmm", "property": "orbital make-up of the electronic states", "method": {"name": "r²SCAN, with Löwdin's projections of the states", "program": "our DFT code", "known_error": "In our tests on 61 crystals, our DFT code and VASP agreed within 0.05 eV on a centre and 1 point on a share nine times in ten, but another choice of orbitals often changes a share by 10 to 60% of itself, and typically moves a centre by 0.1 eV, or by 0.3 for an early metal's d and 0.7 for a metal's p."}, "notes": ["Our DFT code projects the states on free atoms' orbitals, made orthogonal by Löwdin's method, and our own script averages over energy, so counts and shares are approximate.", "A shell's centre is the mean energy of the middle 80% of its filled states, over all its element's atoms, and its marks are the means around their 10% and 90% points. Its count includes its share of the bonds, so a formally empty shell has one too.", "Energies are from the Fermi level, and states are counted down to −12 eV, or −17 for Hf 5d and Ti 3d. A shell may have gaps between its marks, so its centre is a mean and needn't be a level. Weight in a distant band can pull a mark far out, and the centre too.", "Densities of states are of both spins, and are converged to about 5%, except beside narrow peaks and in dips. Those at the Fermi level are averaged over about 0.1 eV, so beside a steep edge they take in its tail.", "The rest of the states lies in shells that aren't named, such as most elements' outer s, or in no orbital, as between the atoms. Most metals' empty p shells aren't projected on, so their neighbours' counts and shares take in part of that weight.", "These states are calculated without spin–orbit coupling, which would split Hf 5d."], "caution": "The crystal's structure or ground state is in some doubt; see the notes after the results.", "structure": {"cell": {"a": 3.046, "c": 17.964}, "sites": [["Hf", "2a", 0, 0, 0], ["Ti", "4e", 0, 0, 0.201], ["Pd", "4e", 0, 0, 0.39]], "relaxed_in": "r²SCAN", "starting_structure": "a calculated one from the Alexandria database"}, "values": {"filled_shells": {"Hf 5d": {"electrons_per_atom": 3.0, "centre_eV": -2.32, "lower_mark_eV": -5.0, "upper_mark_eV": -0.3}, "Ti 3d": {"electrons_per_atom": 2.9, "centre_eV": -1.4, "lower_mark_eV": -4.1, "upper_mark_eV": -0.3}, "Pd 4d": {"electrons_per_atom": 9.2, "centre_eV": -3.9, "lower_mark_eV": -4.9, "upper_mark_eV": -2.4}}, "states_at_the_fermi_level_per_eV_per_atom": 0.63, "mean_states_per_eV_per_atom_in_ranges_from_the_fermi_level": {"−1.5 to 0 eV": 0.96, "−0.3 to 0 eV": 0.8, "0 to 0.3 eV": 0.64, "0 to 1.5 eV": 1.1}, "shares_at_the_fermi_level_percent": {"Ti 3d": 35, "Hf 5d": 35, "Pd 4d": 13, "the rest": 17}, "states_at_the_fermi_level_per_eV_per_atom_of_its_element": {"Hf 5d": 1.09, "Ti 3d": 0.55, "Pd 4d": 0.21}}, "ground_state": {"method": "r²SCAN", "program": "our DFT code", "energy_above_hull_meV_per_atom": 36, "magnetic_order": "ferromagnetic", "kind_of_order_is_decided_in_this_method": false}, "notes_on_the_results": {"notes": ["Within 1.5 eV of the Fermi level the density of states, per eV and atom and averaged over about 0.1 eV, is highest (2.27) at +1.20 eV. Within 1.5 eV of the Fermi level it is lowest (0.37) at the lower end of that range.", "The remaining notes are on the crystal's structure and ground state.", "The magnetic order is undecided, since the lowest states are too close to rank with confidence. DFT often gives a metal weak moments that the real one lacks, so this one's may not be real."]}, "run_times": {"this_property": ["Our DFT code, r²SCAN single point with density of states, 3 runs (5 atoms, 22×22×22 k-mesh for the density of states, spin-polarised): from 53 s (12×12×12 k-mesh) to 96 s (18×18×18 k-mesh) on 16 vCPUs (AMD EPYC), summing to 3.6 min."]}}